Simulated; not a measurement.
{"formula": "C11H10AuCl4N", "space_group": "P-1", "property": "relaxed structure and formation energy", "method": {"name": "r²SCAN+rVV10", "program": "dft", "known_error": "On molecular and organic crystals with hydrogen in our tests, none with a Hubbard U, it put 14 formation energies 0.1 eV per atom below their measured enthalpies, and made volumes 5% too small, on average. Its competing phases and elements may have used any of our builds. Put on one zero, their energies agreed within 0.13 meV per atom in nine of ten, but about one magnetic run in fifty ended in another state."}, "notes": ["The values with spin–orbit coupling rest on a further run, with no atom moved. All the others leave it out.", "The hull is built from a list of measured and predicted phases of these elements, in the same method. Most of those were relaxed by a learned potential and then loosely by DFT, which in a few left the potential's cell as it was.", "In our tests the cohesive energies of 22 transition metals missed by 0.4 eV per atom on average, and a compound carries its elements' errors in proportion.", "The formation energy leaves out zero-point energy, which matters with so much hydrogen, and in our tests those of compounds rich in N–H bonds lay 0.06 to 0.19 eV per atom below their measured enthalpies.", "The cohesive energy is relative to free atoms, and not to free molecules.", "An organic compound can lie far above the hull and still keep, since its bonds change only over high barriers.", "The groups are judged by their atoms' distances, and leave out bonds to metals.", "A label such as H1 counts that element's sites, in the structure's order.", "The formation energy is relative to N₂ molecules, H₂ molecules, fcc Au, graphite and Cl₂ molecules.", "Our list of phases has no other structure of this formula, so none was compared."], "caution": "Some of these results are doubtful; see the notes after them.", "values": {"formation_energy_eV_per_atom": -0.172, "energy_above_hull_meV_per_atom": 164, "cohesive_energy_eV_per_atom": 4.69, "band_gap_eV": 1.07, "gap_is_direct": false, "least_direct_gap_eV": 1.08, "density_g_per_cm3": 2.52, "volume_Å3_per_atom": 12.07, "magnetic_order": "none", "formation_energy_with_spin_orbit_eV_per_atom": -0.174, "band_gap_with_spin_orbit_eV": 1.12, "least_direct_gap_with_spin_orbit_eV": 1.14, "covalent_groups_of_non_metals_per_formula_unit": {"C11H10N": 1}, "dimensions_of_bonding": 0, "is_polar": false, "nearest_neighbours_Å": {"N–H": 1.02, "H–C": 1.08, "C–C": 1.38, "Au–Cl": 2.3}, "neighbours": {"N": "1 H at 1.02 Å and 2 C at 1.34 Å (C–N–C 124°)", "H1, H2, H3, H4, H5, H7, H8, H9 and H10": "1 C at 1.08 to 1.09 Å", "H6": "1 N at 1.02 Å, facing 1 Cl at 2.47 Å (N–H···Cl 140°)", "Au": "4 Cl at 2.30 Å [AuCl₄ square]", "C1 and C6": "1 H at 1.08 Å, 1 N at 1.34 Å and 1 C at 1.38 to 1.39 Å (N–C–C 118 to 120°)", "C2, C3, C4, C5, C8, C9 and C10": "1 H at 1.08 to 1.09 Å and 2 C at 1.38 to 1.40 Å (C–C–C 119 to 121°)", "C7 and C11": "3 C at 1.39 to 1.47 Å", "Cl1, Cl2, Cl3 and Cl4": "1 Au at 2.30 Å"}, "shortest_distances_of_other_pairs_Å": {"Au–Au": 3.74}, "lowest_mixture_of_other_formulas": [{"formula": "NH4(HCl)3Cl", "space_group": "R3c", "share_of_atoms": 0.444, "formation_energy_eV_per_atom": -0.674, "structure_is_by_analogy": true}, {"formula": "C", "share_of_atoms": 0.38}, {"formula": "CH4", "space_group": "I-43m", "share_of_atoms": 0.139, "formation_energy_eV_per_atom": -0.258, "structure_is_from": "the Materials Project"}, {"formula": "Au", "share_of_atoms": 0.037}], "energy_above_that_mixture_meV_per_atom": 164}, "structure": {"cell": {"a": 7.745, "b": 8.363, "c": 10.688, "alpha": 91.29, "beta": 107.41, "gamma": 98.28}, "sites": [["N", "2i", 0.151, 0.2852, 0.1403], ["H", "2i", 0.0544, 0.3532, 0.5642], ["H", "2i", 0.0677, 0.1235, 0.4186], ["H", "2i", 0.1289, 0.7423, 0.9515], ["H", "2i", 0.1466, 0.4674, 0.8567], ["H", "2i", 0.1375, 0.6972, 0.2852], ["H", "2i", 0.157, 0.1752, 0.0997], ["H", "2i", 0.3382, 0.5155, 0.7066], ["H", "2i", 0.3479, 0.7672, 0.456], ["H", "2i", 0.3698, 0.0669, 0.409], ["H", "2i", 0.4271, 0.3086, 0.2341], ["Au", "2i", 0.3801, 0.0708, 0.8369], ["C", "2i", 0.0115, 0.6631, 0.8871], ["C", "2i", 0.0176, 0.5133, 0.8335], ["C", "2i", 0.1429, 0.5777, 0.247], ["C", "2i", 0.186, 0.326, 0.561], ["C", "2i", 0.193, 0.1969, 0.4792], ["C", "2i", 0.3083, 0.3684, 0.2192], ["C", "2i", 0.3109, 0.5199, 0.2766], ["C", "2i", 0.3465, 0.4189, 0.6404], ["C", "2i", 0.3622, 0.1645, 0.4746], ["C", "2i", 0.4774, 0.7415, 0.4478], ["C", "2i", 0.4823, 0.6143, 0.3623], ["Cl", "2i", 0.0837, 0.0859, 0.8314], ["Cl", "2i", 0.2816, 0.8369, 0.7012], ["Cl", "2i", 0.3225, 0.943, 0.1549], ["Cl", "2i", 0.4804, 0.3077, 0.9687]], "relaxed_in": "r²SCAN+rVV10", "before_relaxation": {"source": "a measured one from the Crystallography Open Database", "space_group": "P-1", "cell": {"a": 7.763, "b": 8.59, "c": 11.053, "alpha": 94.11, "beta": 107.12, "gamma": 97.22}, "sites": [["N", "2i", 0.1525, 0.2805, 0.1455], ["H", "2i", 0.0783, 0.353, 0.5658], ["H", "2i", 0.0958, 0.14, 0.4331], ["H", "2i", 0.1157, 0.7317, 0.9362], ["H", "2i", 0.1242, 0.4771, 0.8605], ["H", "2i", 0.1386, 0.6775, 0.2691], ["H", "2i", 0.1565, 0.1871, 0.1136], ["H", "2i", 0.3444, 0.5056, 0.7011], ["H", "2i", 0.3628, 0.7566, 0.4497], ["H", "2i", 0.3761, 0.0895, 0.4224], ["H", "2i", 0.4141, 0.3203, 0.2415], ["Au", "2i", 0.3772, 0.0714, 0.8383], ["C", "2i", 0.0102, 0.6672, 0.8852], ["C", "2i", 0.0149, 0.5176, 0.8394], ["C", "2i", 0.1433, 0.5748, 0.2388], ["C", "2i", 0.1916, 0.3294, 0.5647], ["C", "2i", 0.2019, 0.2038, 0.484], ["C", "2i", 0.3073, 0.3645, 0.2222], ["C", "2i", 0.3102, 0.5176, 0.2733], ["C", "2i", 0.3515, 0.4219, 0.6455], ["C", "2i", 0.369, 0.1727, 0.4785], ["C", "2i", 0.4751, 0.7355, 0.4442], ["C", "2i", 0.4797, 0.6118, 0.3579], ["Cl", "2i", 0.0856, 0.0859, 0.8363], ["Cl", "2i", 0.2806, 0.8408, 0.7063], ["Cl", "2i", 0.3297, 0.9427, 0.1558], ["Cl", "2i", 0.4746, 0.3038, 0.9675]]}}, "measured": ["Measured at 298 K: a = 7.763 Å, b = 8.590 Å, c = 11.053 Å, α = 94.11°, β = 107.12° and γ = 97.22° (Amani et al., Acta Crystallographica E, 2010; COD 2225269). The relaxed volume is 6.1% smaller. In the measured cell, the relaxed fractional coordinates put every atom but H within 0.10 Å of its measured place, and every H within 0.25 Å. A measured place of H is often rough, above all where it was found with X-rays, which hardly see H and put it too near the atom that it is bonded to."], "notes_on_the_results": {"notes": ["DFT reaches this structure both by itself and after a learned potential has taken the relaxation's first steps. No distortion of lower symmetry was looked for, except any that an order of spins or orbitals brings, so the crystal may be unstable against one.", "Its volume ends 6% smaller than in the measured structure from which it began. The calculation leaves out thermal and zero-point expansion.", "The strongest bonds, judged by their lengths, form separate C₁₁H₁₀N and AuCl₄ groups, and the shortest contact between those is H–Cl at 2.47 Å. Between atoms other than H it is Cl–Cl at 3.17 Å.", "No moments survive from a start with parallel spins.", "The band gap is indirect, from a point near k = (0, 0.33, −0.33) to the zone-boundary point k = (0, 0.5, 0). At their nearest, the two edges' k-points lie 0.25 Å⁻¹ apart. The least direct gap lies at the zone-boundary point k = (0, 0.5, −0.5). Here k is in the reciprocal axes of the conventional cell.", "In our tests on crystals of molecules, so narrow a gap in r²SCAN+rVV10 was typically 25 to 40% narrower than HSE06's."]}, "run_times": {"relaxation_and_ground_state": ["The learned potential PET-MAD, first guess at the structure, which DFT may not use (54 atoms): 34 s on 4 vCPUs (AMD EPYC).", "r²SCAN+rVV10 single point, 3 runs (54 atoms): from 15 s (12 k-points) to 30 s (18 k-points, spin-polarised) on 16 vCPUs, summing to 62 s.", "r²SCAN+rVV10 relaxation, 3 runs (54 atoms): from 20 s (72 k-points, 4 steps) to 30 s (18 k-points, 12 steps) on 16 vCPUs (AMD EPYC), summing to 71 s.", "r²SCAN+rVV10 single point with band energies, 3 runs (54 atoms, 18 k-points): from 10 s (bands at 30 k-points) to 28 s (bands at 54 k-points) on 16 vCPUs, summing to 63 s.", "r²SCAN+rVV10+SOC single point with band energies (54 atoms, 12 k-points, bands at 14 k-points): 18 s on 16 vCPUs (AMD EPYC).", "Together these used 59 vCPU-minutes."]}}